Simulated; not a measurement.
{"series": "Ir(CH2CHCH2)(CO)3* → Ir(CO)3* + CH2CHCH2*, on the clean faces of conductors", "what_changes": "the face", "about": "These values are gathered from the members' own records, and the series may have further members that aren't given here. A pair of members is compared in the methods that have both. The methods disagree on it if two put it in opposite orders, each by more than any stated margin, and it's otherwise too close to tell if one is within that margin. Signs are counted likewise. A percentage is null where the mean size is within the margin. Agreement between methods doesn't show that they're right.", "quantities": [{"quantity": "the reaction's energy, in eV", "methods_and_checks": ["Plane-wave PAW DFT. rev-vdW-DF2 made the structures and vibrations, from starts that learned potentials proposed, and r²SCAN+rVV10, optB88-vdW and RPBE are single points on those structures. optB88-vdW is close kin to rev-vdW-DF2, so their agreement shows little, and RPBE has no dispersion, so it binds large fragments too weakly. A star marks what is adsorbed. Each fragment is alone in its cell on a clean face, where a film that grows is crowded and rough. Energies are electronic, with no zero-point energy unless they say so. Against 9 binding energies of H, O and small molecules on Ru, Rh and Ir, derived from measurements, the mean absolute error was 0.33 eV (29% of the mean size) in rev-vdW-DF2, 0.49 (43%) in r²SCAN+rVV10, 0.33 (29%) in optB88-vdW and 0.29 (25%) in RPBE. In rev-vdW-DF2, all of them were too strong. RPBE's error is mostly that of NH₃ and two alkanes, which it binds too weakly or not at all. In rev-vdW-DF2, 7 differences between them of over 0.2 eV (0.61 on average) were 25% off, and 100% had the right sign. So rev-vdW-DF2 missed our pass mark (0.2 eV and 25%, with differences under 50% off and 85% right in sign). Trends between faces are barely tested. No measured case had a halogen, a precursor or a large ligand, or was on Mo or a compound. In all 26 whole reactions that were checked against tabulated enthalpies (of metal halides, carbonyls and RuO₄), all four methods put the way from the gaseous precursor to the film too far uphill, by a mean 1.6 to 1.9 eV a molecule (47% to 57% of the mean size). Their spread doesn't show this error, and how it's shared among the steps is unknown."], "members": [{"member": "Ir(100)", "rev-vdW-DF2": -0.5, "r²SCAN+rVV10": -0.53, "optB88-vdW": -0.49, "RPBE": -0.61}, {"member": "Ir(111)", "note": "Ir(CH2CHCH2)(CO)3* has a ligand that touches its Ir only by another atom than the usual C, which is 2.81 Å away. Ir(CH2CHCH2)(CO)3* is 0.35 eV higher in rev-vdW-DF2 in the lowest pose found with no bond past the usual limit.", "rev-vdW-DF2": -0.43, "r²SCAN+rVV10": -0.44, "optB88-vdW": -0.51, "RPBE": -0.68}, {"member": "Ir(211)", "rev-vdW-DF2": -1.9, "r²SCAN+rVV10": -2.0, "optB88-vdW": -1.86, "RPBE": -2.3}, {"member": "IrAl(110)", "rev-vdW-DF2": -0.46, "r²SCAN+rVV10": -0.47, "optB88-vdW": -0.42, "RPBE": -0.65}, {"member": "IrSi(011)", "rev-vdW-DF2": -1.07, "r²SCAN+rVV10": -1.21, "optB88-vdW": -0.89, "RPBE": -1.1}], "agreement": {"margin": 0.05, "all methods but RPBE": {"on_each_member's_sign": {"agree": 5, "disagree": 0}, "on_each_pair's_order": {"agree": 7, "disagree": 0, "too_close_to_tell": 3}}, "all methods": {"on_each_member's_sign": {"agree": 5, "disagree": 0}, "on_each_pair's_order": {"agree": 7, "disagree": 1, "too_close_to_tell": 2}}, "r²SCAN+rVV10 against rev-vdW-DF2": {"on_each_member's_sign": {"agree": 5, "disagree": 0}, "on_each_pair's_order": {"agree": 8, "disagree": 0, "too_close_to_tell": 2}, "mean_difference": -0.058, "mean_absolute_difference_as_percent_of_the_mean_size": 6.7, "mean_absolute_difference_in_changes_between_members_as_percent_of_their_mean_size": 9.9}, "optB88-vdW against rev-vdW-DF2": {"on_each_member's_sign": {"agree": 5, "disagree": 0}, "on_each_pair's_order": {"agree": 7, "disagree": 0, "too_close_to_tell": 3}, "mean_difference": 0.038, "mean_absolute_difference_as_percent_of_the_mean_size": 8.0, "mean_absolute_difference_in_changes_between_members_as_percent_of_their_mean_size": 15.5}, "RPBE against rev-vdW-DF2": {"on_each_member's_sign": {"agree": 5, "disagree": 0}, "on_each_pair's_order": {"agree": 7, "disagree": 1, "too_close_to_tell": 2}, "mean_difference": -0.196, "mean_absolute_difference_as_percent_of_the_mean_size": 22.5, "mean_absolute_difference_in_changes_between_members_as_percent_of_their_mean_size": 24.8}}}, {"quantity": "the barrier, as the rise from the reactants to the highest of them, the top and the products, in eV", "methods_and_checks": ["Plane-wave PAW DFT. rev-vdW-DF2 made the structures and vibrations, from starts that learned potentials proposed, and r²SCAN+rVV10, optB88-vdW and RPBE are single points on those structures. optB88-vdW is close kin to rev-vdW-DF2, so their agreement shows little, and RPBE has no dispersion, so it binds large fragments too weakly. A star marks what is adsorbed. Each fragment is alone in its cell on a clean face, where a film that grows is crowded and rough. Energies are electronic, with no zero-point energy unless they say so. Against 15 barriers of small molecules on Ru, Rh, Ir and NiAl, derived from measurements (three are those of functionals that match molecular beams, one of them RPBE), the mean absolute error was 0.41 eV (46% of the mean size) in rev-vdW-DF2, 0.50 (55%) in r²SCAN+rVV10, 0.35 (39%) in optB88-vdW and 0.16 (18%) in RPBE. On average rev-vdW-DF2 put the 7 from the gas 0.56 eV (77%) too low, the 5 splittings on the surface 0.29 eV (31%) too low and the 3 recombinations 0.28 eV (22%) too high. In rev-vdW-DF2, 29 differences between them of over 0.2 eV (0.87 on average) were 58% off, and 86% had the right sign. So rev-vdW-DF2 missed our pass mark (0.2 eV and 25%, with differences under 50% off and 85% right in sign). RPBE met it. Trends between faces are barely tested. No measured case had a halogen, a precursor or a large ligand, or was on Mo or a silicide. In all 26 whole reactions that were checked against tabulated enthalpies (of metal halides, carbonyls and RuO₄), all four methods put the way from the gaseous precursor to the film too far uphill, by a mean 1.6 to 1.9 eV a molecule (47% to 57% of the mean size). Their spread doesn't show this error, and how it's shared among the steps is unknown."], "members": [{"member": "Ir(100)", "note": "On PET-MAD the molecule broke as it landed in 25 of 112 tries, so it probably also has a faster way to split than this one.", "rev-vdW-DF2": 0.39, "r²SCAN+rVV10": 0.38, "optB88-vdW": 0.39, "RPBE": 0.42}, {"member": "Ir(111)", "note": "Ir(CH2CHCH2)(CO)3* has a ligand that touches its Ir only by another atom than the usual C, which is 2.81 Å away. Ir(CH2CHCH2)(CO)3* is 0.35 eV higher in rev-vdW-DF2 in the lowest pose found with no bond past the usual limit. On PET-MAD the molecule broke as it landed in 58 of 112 tries, so it probably also has a faster way to split than this one.", "rev-vdW-DF2": 0.57, "r²SCAN+rVV10": 0.55, "optB88-vdW": 0.64, "RPBE": 0.96}, {"member": "Ir(211)", "note": "On PET-MAD the molecule broke as it landed in 45 of 112 tries, so it probably also has a faster way to split than this one.", "rev-vdW-DF2": 0.48, "r²SCAN+rVV10": 0.48, "optB88-vdW": 0.48, "RPBE": 0.44}, {"member": "IrAl(110)", "rev-vdW-DF2": 0.47, "r²SCAN+rVV10": 0.56, "optB88-vdW": 0.36, "RPBE": 0.27}, {"member": "IrSi(011)", "rev-vdW-DF2": 0.3, "r²SCAN+rVV10": 0.35, "optB88-vdW": 0.23, "RPBE": 0.08}], "agreement": {"margin": 0.05, "all methods but RPBE": {"on_each_member's_sign": {"agree": 5, "disagree": 0}, "on_each_pair's_order": {"agree": 6, "disagree": 1, "too_close_to_tell": 3}}, "all methods": {"on_each_member's_sign": {"agree": 5, "disagree": 0}, "on_each_pair's_order": {"agree": 5, "disagree": 2, "too_close_to_tell": 3}}, "r²SCAN+rVV10 against rev-vdW-DF2": {"on_each_member's_sign": {"agree": 5, "disagree": 0}, "on_each_pair's_order": {"agree": 7, "disagree": 0, "too_close_to_tell": 3}, "mean_difference": 0.022, "mean_absolute_difference_as_percent_of_the_mean_size": 7.7, "mean_absolute_difference_in_changes_between_members_as_percent_of_their_mean_size": 44.4}, "optB88-vdW against rev-vdW-DF2": {"on_each_member's_sign": {"agree": 5, "disagree": 0}, "on_each_pair's_order": {"agree": 8, "disagree": 0, "too_close_to_tell": 2}, "mean_difference": -0.022, "mean_absolute_difference_as_percent_of_the_mean_size": 11.3, "mean_absolute_difference_in_changes_between_members_as_percent_of_their_mean_size": 68.3}, "RPBE against rev-vdW-DF2": {"on_each_member's_sign": {"agree": 5, "disagree": 0}, "on_each_pair's_order": {"agree": 7, "disagree": 1, "too_close_to_tell": 2}, "mean_difference": -0.008, "mean_absolute_difference_as_percent_of_the_mean_size": 39.8, "mean_absolute_difference_in_changes_between_members_as_percent_of_their_mean_size": 230.2}}}]}